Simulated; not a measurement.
{"formula": "Ba2ZnBiAs", "space_group": "P2_1/m", "property": "Seebeck coefficient against doping and temperature", "of": {"carriers": "electrons"}, "method": {"name": "Boltzmann equation at a constant relaxation time, on r²SCAN's bands with spin–orbit coupling and without rVV10", "program": "The DFT code and BoltzTraP2 26.3.1", "known_error": "In our tests on 18 doped crystals with gaps under 1 eV in r²SCAN, it missed 76 measured coefficients by 24 μV/K in the median, and nine in ten by under 100. Our checks add no k-points between the lines that a note describes, so a value can occasionally be off by several times what they show, above all where many bands cross near an edge, as in a supercell."}, "notes": ["The undoped values hang on the gap, and the coefficient above all on the assumption that electrons and holes have the same relaxation time. At 300 K they hold only for a perfect crystal, since a real one's defects can outnumber so few carriers.", "Each mass is that of one parabolic band with as many electrons and the same conductivity or Seebeck coefficient. Those are of the electrons alone, and count the undoped crystal's own among them.", "The values without an axis are for grains of all orientations side by side. In so low a symmetry the axes are the conductivity's principal ones, which are found anew at each doping and temperature.", "While one sign of carrier conducts, the coefficient depends on how the relaxation time changes with energy, and not on its length. The second set of values has scattering in proportion to the density of states, which in doped crystals missed measurements by more, nearly always falling short, and sometimes had the wrong sign.", "The highest power factor is sought among the dopings of 10¹⁷ to 10²¹ per cm³ that give the coefficient the carriers' own sign, and leave the Fermi level within 0.5 eV of the gap.", "Doping only moves the Fermi level in the static crystal's bands, which is crude at 10²¹ per cm³. Phonon drag and polarons are left out, and whether the crystal can be so doped or so heated isn't calculated.", "The remaining notes are on the crystal's structure and ground state.", "Without spin–orbit coupling, the gap in r²SCAN+rVV10 of a compound of Pb, Bi or Po can be far wider than the real one, as it is in PbTe and Bi₂Te₃.", "With spin–orbit coupling a gap in r²SCAN+rVV10 is usually too narrow, so it needn't be nearer the real one than the gap without."], "caution": "Some of these results are doubtful; see the notes after them.", "values": {"net_doping_per_cm3": [1e+18, 1e+19, 1e+20, 1e+21], "seebeck_coefficient_microvolt_per_K": {"300 K": [-561, -365, -183, -53], "600 K": [-41, -426, -267, -100], "900 K": [68, -97, -301, -134]}, "seebeck_coefficient_with_scattering_by_density_of_states_microvolt_per_K": {"300 K": [-469, -279, -120, -21], "600 K": [332, -90, -197, -58], "900 K": [221, 226, -117, -94]}, "seebeck_coefficient_by_axis_microvolt_per_K": {"best conducting": {"300 K": [-554, -360, -182, -64], "600 K": [63, -418, -277, -118], "900 K": [125, -29, -311, -153]}, "second": {"300 K": [-576, -379, -188, -44], "600 K": [-298, -444, -259, -78], "900 K": [-53, -271, -292, -105]}, "third": {"300 K": [-556, -360, -177, -35], "600 K": [-177, -421, -249, -72], "900 K": [-117, -178, -278, -102]}}, "conductivity_over_relaxation_time_1e18_per_ohm_m_s": {"300 K": [0.053, 0.53, 5.0, 37], "600 K": [0.16, 0.45, 4.2, 33], "900 K": [1.0, 0.97, 3.7, 30]}, "conductivity_over_relaxation_time_by_axis_1e18_per_ohm_m_s": {"best conducting": {"300 K": [0.084, 0.83, 7.6, 60], "600 K": [0.32, 0.73, 6.7, 58], "900 K": [2.2, 1.9, 6.3, 55]}, "second": {"300 K": [0.045, 0.45, 4.5, 33], "600 K": [0.09, 0.39, 3.7, 28], "900 K": [0.5, 0.57, 3.0, 23]}, "third": {"300 K": [0.031, 0.31, 2.9, 17], "600 K": [0.069, 0.24, 2.3, 15], "900 K": [0.37, 0.41, 1.8, 13]}}, "undoped_seebeck_coefficient_microvolt_per_K": {"300 K": 290, "600 K": 139, "900 K": 84}, "undoped_seebeck_coefficient_with_scattering_by_density_of_states_microvolt_per_K": {"300 K": 640, "600 K": 324, "900 K": 219}, "undoped_seebeck_coefficient_by_axis_microvolt_per_K": {"best conducting": {"300 K": 412, "600 K": 216, "900 K": 139}, "second": {"300 K": -40, "600 K": -46, "900 K": -24}, "third": {"300 K": 31, "600 K": -66, "900 K": -110}}, "undoped_conductivity_over_relaxation_time_1e18_per_ohm_m_s": {"300 K": 0.0015, "600 K": 0.18, "900 K": 1.1}, "undoped_conductivity_over_relaxation_time_by_axis_1e18_per_ohm_m_s": {"best conducting": {"300 K": 0.0032, "600 K": 0.38, "900 K": 2.3}, "second": {"300 K": 0.0007, "600 K": 0.084, "900 K": 0.5}, "third": {"300 K": 0.00059, "600 K": 0.066, "900 K": 0.36}}, "undoped_carriers_of_each_sign_per_cm3": {"300 K": 7300000000000000.0, "600 K": 1.1e+18, "900 K": 8.1e+18}, "fermi_level_above_the_conduction_band_bottom_eV": {"300 K": [-0.1, -0.04, 0.04, 0.18], "600 K": [-0.24, -0.14, -0.02, 0.16], "900 K": [-0.29, -0.24, -0.09, 0.14]}, "conductivity_mass_in_electron_masses": {"300 K": [0.53, 0.53, 0.56, 0.76], "600 K": [0.65, 0.65, 0.67, 0.84], "900 K": [0.77, 0.77, 0.78, 0.93]}, "seebeck_mass_in_electron_masses": {"300 K": [1.7, 1.7, 1.8, 1.8], "600 K": [1.8, 1.8, 1.8, 1.8], "900 K": [1.8, 1.8, 1.8, 1.7]}, "highest_power_factor_over_relaxation_time_1e10_W_per_m_K2_s": {"300 K": 18, "600 K": 40, "900 K": 57}, "doping_at_that_power_factor_per_cm3": {"300 K": 2e+20, "600 K": 4e+20, "900 K": 6e+20}, "seebeck_coefficient_at_that_power_factor_microvolt_per_K": {"300 K": -141, "600 K": -160, "900 K": -167}, "gap_of_these_bands_eV": 0.38}, "structure": {"cell": {"a": 7.86, "b": 4.691, "c": 10.046, "beta": 106.4}, "sites": [["Ba", "2e", 0.1993, 0.25, 0.3982], ["Ba", "2e", 0.2369, 0.25, 0.9682], ["Zn", "2e", 0.5179, 0.25, 0.7378], ["Bi", "2e", 0.6798, 0.25, 0.3036], ["As", "2e", 0.8286, 0.25, 0.8261]], "relaxed_in": "r²SCAN+rVV10", "starting_structure": "a calculated one from the Alexandria database"}, "ground_state": {"method": "r²SCAN+rVV10", "program": "dft", "energy_above_hull_meV_per_atom": 26, "magnetic_order": "none"}, "notes_on_the_results": {"notes": ["The undoped crystal's own electrons and holes change the coefficient by 10 μV/K or more up to 10¹⁹ per cm³ at 600 K and up to 10²⁰ at 900 K, and the second set's often at heavier doping and lower temperature too. Those values, of which some even have their sign reversed, hang on the gap, and on giving electrons and holes the same relaxation time. r²SCAN usually makes a gap too narrow. HSE06 gives these bands a gap of 0.57 eV.", "The bands have a gap of 0.38 eV, against a gap of 0.51 eV without spin–orbit coupling.", "Within 0.3 eV of their bottom, the conduction bands have minima at Γ (one valley), at a point near k = (0.29, 0.48, −0.19) (2 valleys, shared by 2 bands, 0.02 eV higher) and at Γ (one valley, 0.22 eV higher). Here k is in the reciprocal axes of the conventional cell. Valleys with a barrier of under 15 meV between them count as one. Where two bands cross, the interpolation can make the crossing look like a valley.", "The sums count the calculated bands' states within 1.2 eV of the band edges, with BoltzTraP2's limit on the Fermi function's argument (fd._FD_XMAX) set to 60. For the second set, our script finds the mean squared velocity at each energy in bins of 0.005 meV, on up to eight randomly shifted k-meshes.", "BoltzTraP2 interpolated the bands from 921 k-points that symmetry leaves distinct, and misses further points near the edges by about 1 meV. The crystal's lattice planes lie up to 9.6 Å apart, so each k-point near a band edge was put on a line of 12 across the zone, at right angles to those planes. As a check, the sums were repeated with lines of half as many, and with a Fourier series that is smoother from one line to the next, each time with other random shifts. That changes the given tables of Seebeck coefficients and conductivities by 4% or less, with a coefficient's size taken as at least 86 μV/K and at most 500."]}, "run_times": {"this_property": ["r²SCAN single point, 2 runs (10 atoms): 13 s (32 k-points) and 28 s (120 k-points) on 4 vCPUs (AMD EPYC).", "r²SCAN single point with band energies (10 atoms, 60 k-points, bands at 119 k-points): 15 s on 16 vCPUs (AMD EPYC).", "r²SCAN single point with band energies (10 atoms, 60 k-points, bands at 20 k-points): 22 s on 4 vCPUs (AMD EPYC).", "r²SCAN+SOC single point with band energies, 4 runs (10 atoms, 48 k-points): from 20 s (bands at 29 k-points) to 77 s (bands at 197 k-points) on 16 vCPUs (AMD EPYC), summing to 2.9 min.", "r²SCAN+SOC single point with band energies, 3 runs (10 atoms, 48 k-points): from 3.3 min to 4.3 min (both of those: bands at 190 k-points) on 16 vCPUs (Intel Xeon), summing to 11 min.", "BoltzTraP2, band interpolation and Boltzmann transport, 3 runs (10 atoms, 9 bands): from 20 s to 36 s (both of those: 921 irreducible k-points) on 4 vCPUs (Intel Xeon), summing to 86 s.", "BoltzTraP2, band interpolation and search for valleys (10 atoms, 9 bands, 356 irreducible k-points): 12 s on 4 vCPUs (AMD EPYC).", "Together these used 4.1 vCPU-hours."]}}